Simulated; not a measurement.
{"formula": "Ba2Ca2Ga3", "space_group": "C2/m", "property": "relaxed structure and formation energy", "method": {"name": "r²SCAN", "program": "dft", "known_error": "On alloys and other crystals with few anions or none in our tests, it missed measured formation enthalpies by 0.05 eV per atom and volumes by 1.5% on average. Its competing phases and elements may have used any of our builds. Put on one zero, their energies agreed within 0.13 meV per atom in nine of ten, but about one magnetic run in fifty ended in another state."}, "notes": ["A learned potential took the relaxation's first steps, and DFT finished it. No distortion of lower symmetry was looked for, except any that an order of spins or orbitals brings, so the crystal may be unstable against one.", "The hull is built from a list of measured and predicted phases of these elements, in the same method. Most of those were relaxed by a learned potential and then loosely by DFT, which in a few left the potential's cell as it was.", "The states at the Fermi level are averaged over about 0.1 eV.", "A label such as Ga1 counts that element's sites, in the structure's order.", "The formation energy is relative to bcc Ba, fcc Ca and α-Ga.", "Our list of phases has no other structure of this formula, so none was compared."], "caution": "Some of these results are doubtful; see the notes after them.", "values": {"formation_energy_eV_per_atom": -0.356, "energy_above_hull_meV_per_atom": 103, "cohesive_energy_eV_per_atom": 2.75, "band_gap_eV": 0.0, "states_at_fermi_level_per_eV_per_atom": 0.68, "unenhanced_sommerfeld_coefficient_mJ_per_K2_per_mol_of_atoms": 1.59, "density_g_per_cm3": 3.94, "volume_Å3_per_atom": 33.94, "magnetic_order": "ferromagnetic", "kind_of_order_is_decided_in_this_method": false, "net_moment_μB_per_formula_unit": 0.33, "dimensions_of_bonding": 3, "is_polar": false, "nearest_neighbours_Å": {"Ga–Ga": 2.66, "Ca–Ga": 3.12, "Ba–Ga": 3.39}, "neighbours": {"Ba": "5 Ga (2 at 3.39, 2 at 3.58 and 1 at 3.62 Å), 4 Ca (1 at 3.83, 1 at 3.91 and 2 at 4.35 Å) and 4 Ba (2 at 3.98 and 2 at 4.39 Å)", "Ca": "6 Ga (2 at 3.12, 2 at 3.14 and 2 at 3.17 Å), 4 Ba (1 at 3.83, 1 at 3.91 and 2 at 4.35 Å) and 3 Ca (2 at 3.98 and 1 at 4.03 Å)", "Ga1": "4 Ca at 3.17 Å and 4 Ba at 3.58 Å", "Ga2": "1 Ga at 2.66 Å, 4 Ca (2 at 3.12 and 2 at 3.14 Å) and 3 Ba (2 at 3.39 and 1 at 3.62 Å)"}, "lowest_mixture_of_other_formulas": [{"formula": "Ba8Ga7", "space_group": "P2_13", "share_of_atoms": 0.536, "formation_energy_eV_per_atom": -0.468, "structure_is_from": "the Materials Project"}, {"formula": "Ca8Ga7", "space_group": "P2_13", "share_of_atoms": 0.258, "formation_energy_eV_per_atom": -0.519, "structure_is_by_analogy": true}, {"formula": "Ca28Ga11", "space_group": "Imm2", "share_of_atoms": 0.206, "formation_energy_eV_per_atom": -0.362, "structure_is_from": "the Materials Project"}], "energy_above_that_mixture_meV_per_atom": 103}, "structure": {"cell": {"a": 15.381, "b": 3.982, "c": 8.136, "beta": 107.52}, "sites": [["Ba", "4i", 0.314, 0, 0.7471], ["Ca", "4i", 0.4359, 0, 0.2446], ["Ga", "2a", 0, 0, 0], ["Ga", "4i", 0.0805, 0, 0.4707]], "relaxed_in": "r²SCAN", "before_relaxation": {"source": "a calculated one from the Alexandria database", "space_group": "C2/m", "cell": {"a": 15.466, "b": 4.02, "c": 8.066, "beta": 106.73}, "sites": [["Ba", "4i", 0.3118, 0, 0.7543], ["Ca", "4i", 0.4366, 0, 0.2452], ["Ga", "2a", 0, 0, 0], ["Ga", "4i", 0.0824, 0, 0.466]]}}, "notes_on_the_results": {"notes": ["The magnetic order is undecided, since no order with opposed spins was tried. DFT often gives a metal weak moments that the real one lacks, so this one's may not be real."]}, "run_times": {"relaxation_and_ground_state": ["The learned potential PET-MAD, first guess at the structure, which DFT may not use (7 atoms): 17 s on 4 vCPUs (AMD EPYC).", "r²SCAN single point, 4 runs (7 atoms): from 8 s (144 k-points, light settings) to 39 s (144 k-points, spin-polarised, light settings) on 4 vCPUs, summing to 79 s.", "r²SCAN single point, 2 runs (7 atoms, 432 k-points): 10 s and 18 s (spin-polarised) on 16 vCPUs.", "r²SCAN relaxation (7 atoms, 160 k-points, spin-polarised, 4 steps): 19 s on 16 vCPUs (AMD EPYC).", "r²SCAN single point with band energies (7 atoms, 432 k-points, bands at 239 k-points, spin-polarised): 29 s on 16 vCPUs (AMD EPYC).", "Together these used 27 vCPU-minutes."]}}